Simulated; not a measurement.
{"step": "SiBrCl3* → SiBrCl2* + Cl*", "face": "ZrSi₂(021)", "about": "Part of a network of reactions for the thermal atomic layer deposition of ZrSi2 on itself. The slab was cut from the crystal at rev-vdW-DF2's lattice (a = 3.698, b = 14.789, c = 3.674 Å), and is 8.9 Å thick, with its lowest 56% of atoms held and Si outermost. In rev-vdW-DF2 it had the lowest surface energy, by only 2.8%, of 36 endings of 9 low-index faces that aren't polar, each in its smallest cell, at chemical potentials midway between those of the film's equilibria with its two neighbouring solids. In rev-vdW-DF2's tests of this slab with Cl, CO and an adatom, a finer k-mesh than the energies' moved an energy of adsorption by up to 0.02 eV (1.3%), a wider cell (where the site was the same) by 0.03 eV (2.3%), and more held layers by 0.10 eV (7.1%), where the percentages are of those energies' mean size. By rev-vdW-DF2's static energies this ending would take up more Si even at the film's Si-poor limit, so a lone fragment here binds to a face that would probably be partly covered.", "method": "Plane-wave PAW DFT in our DFT code. rev-vdW-DF2 made the structures and vibrations, from starts that learned potentials proposed, and r²SCAN+rVV10, optB88-vdW and RPBE are single points on those structures. optB88-vdW is close kin to rev-vdW-DF2, so their agreement shows little, and RPBE has no dispersion, so it binds large fragments too weakly. A star marks what is adsorbed. Each fragment is alone in its cell on a clean face, where a film that grows is crowded and rough. Energies are electronic, with no zero-point energy unless they say so. The slab is Zr18Si36, with its lowest 30 atoms held, in a cell of 0.92 nm² by 27.5 Å, with a dipole correction. Its k-mesh is 2×2 shifted for structures and 3×3 for energies, which are extrapolated from a Gaussian smearing of 0.2 eV. Each energy had a search for lower electronic states. rev-vdW-DF2's also tested for a magnet, and the other methods have spin only where it found one. Wavenumbers are with the slab held still, so by the reduced mass the stretch of a bond to one of its atoms is too low, by up to about half where that atom is much the lighter. Reactants and products are each at their lowest found, and apart, from runs that aren't among those timed here. For a metal complex that any cycle doses, a whole silane, H2, O2, O3 and N2O, that is only among the forms in which it lands from the gas. Free molecules and solids were relaxed in rev-vdW-DF2 too, in cells and meshes of their own, and each method has one cutoff for them and the slab. Atoms count as bonded within 1.22 times the sum of their covalent radii plus 0.1 Å, and hollows of different stacking aren't told apart.", "search": "The learned potential PET-MAD began 18 scans and 40 guesses with the bonds half made, and refined the lowest. Another learned potential climbed from 32 copies of the lowest tops. DFT tried 1 of the lowest paths, and a lower one may exist. Moves between sites and conformers are taken to be faster than the step. One calculator jumped between all these structures, which is the likely cause of any warning on its trajectory's energy.", "known_errors": ["Against 15 barriers of small molecules on Ru, Rh, Ir and NiAl, derived from measurements (three are those of functionals that match molecular beams, one of them RPBE), the mean absolute error was 0.41 eV (46% of the mean size) in rev-vdW-DF2, 0.50 (55%) in r²SCAN+rVV10, 0.35 (39%) in optB88-vdW and 0.16 (18%) in RPBE. On average rev-vdW-DF2 put the 7 from the gas 0.56 eV (77%) too low, the 5 splittings on the surface 0.29 eV (31%) too low and the 3 recombinations 0.28 eV (22%) too high. In rev-vdW-DF2, 29 differences between them of over 0.2 eV (0.87 on average) were 58% off, and 86% had the right sign. So rev-vdW-DF2 missed our pass mark (0.2 eV and 25%, with differences under 50% off and 85% right in sign). RPBE met it. Trends between faces are barely tested. No measured case had a halogen, a precursor or a large ligand, or was on Mo or a silicide.", "A random 162 steps were searched again on PET-MAD alone, about three times as hard and from another seed. In rev-vdW-DF2 its top was over 0.1 eV lower (about 14% of a typical barrier) in 24, and that much higher in 11. Only 10 of the lower ones were converged saddles that lead to the products, and those were at most 0.5 eV lower.", "As a test of the program alone, VASP made r²SCAN+rVV10 single points on the same structures for 1099 steps of smaller fragments without spin. Its barriers differed from our DFT code's by a mean 0.004 eV (0.6% of their mean size), and by at most 0.03."], "outcome": "The top is a saddle that was converged on DFT's forces, with a negative curvature along its mode. DFT relaxations from its two sides gave the structures before and after it. Those could stop at 0.05 eV/Å, so either may be a shelf and no true minimum. It's the highest point of a path of several stages, not all of which DFT followed. The reactants are still whole on both sides of this saddle, so it only changes how they're bound. A further search went on from there towards the products, and its top lies 0.80 eV lower in rev-vdW-DF2.", "top_above_the_reactants_eV": {"rev-vdW-DF2": 0.22, "r²SCAN+rVV10": 0.29, "optB88-vdW": 0.25, "RPBE": 0.62, "range": "0.40 eV, 116% of their mean size (0.07 eV without RPBE)"}, "top_above_the_free_molecule_eV": {"rev-vdW-DF2": -0.18, "r²SCAN+rVV10": -0.12, "optB88-vdW": -0.26, "RPBE": 0.87, "range": "1.13 eV, 316% of their mean size (0.14 eV without RPBE)", "signs": "differ, but only by RPBE's"}, "reaction_energy_eV": {"rev-vdW-DF2": -1.71, "r²SCAN+rVV10": -1.8, "optB88-vdW": -1.63, "RPBE": -1.13, "range": "0.67 eV, 43% of their mean size (0.17 eV without RPBE)", "signs": "agree"}, "rates": {"about": "By transition-state theory, at kT/h over the highest in free energy of the top and the two sides, with no tunnelling, diffusion or count of equivalent paths. Where two fragments meet, a constant is per site, and is to be multiplied by both coverages. The adsorbate's atoms vibrate harmonically on a rigid slab, with imaginary modes and those under 50 cm⁻¹ raised to that, which understates the entropy of what is loosely bound.", "°C": [200, 300, 400], "forward": {"rev-vdW-DF2_zero_point_change_to_the_top_eV": -0.02, "rev-vdW-DF2_prefactor_over_the_top_at_300_°C_per_s": "1.8e+12", "log10_rate_constant_per_s": {"rev-vdW-DF2": [10.1, 10.5, 10.8], "r²SCAN+rVV10": [9.3, 9.8, 10.2], "optB88-vdW": [9.7, 10.2, 10.5], "RPBE": [5.9, 7.0, 7.8], "range": [4.2, 3.5, 3.0], "range_without_RPBE": [0.8, 0.7, 0.6]}}, "backward": {"rev-vdW-DF2_zero_point_change_to_the_top_eV": 0.0, "rev-vdW-DF2_prefactor_over_the_top_at_300_°C_per_s": "3.4e+12", "log10_rate_constant_per_s": {"rev-vdW-DF2": [-8.0, -4.4, -1.9], "r²SCAN+rVV10": [-9.8, -5.9, -3.1], "optB88-vdW": [-7.5, -4.0, -1.6], "RPBE": [-6.1, -2.8, -0.5], "range": [3.7, 3.1, 2.6], "range_without_RPBE": [2.3, 1.9, 1.5]}}, "from_the_gas": {"about": "Of an ideal gas that is trapped at every collision, and then either leaves or takes this step, on 15 sites a nm².", "collisions_per_site_and_s_at_10_Pa": [5500.0, 5000.0, 4600.0], "log10_chance_per_collision": {"rev-vdW-DF2": [-2.8, -2.9, -3.0], "r²SCAN+rVV10": [-3.4, -3.5, -3.4], "optB88-vdW": [-2.0, -2.2, -2.4], "RPBE": [-14.0, -12.2, -10.9], "range": [12.0, 10.0, 8.5], "range_without_RPBE": [1.4, 1.3, 1.0]}}}, "in_rev-vdW-DF2": {"apart": {"SiBrCl3*": "no bond to the slab", "Cl*": "Cl to 1 Si and 1 Zr", "SiBrCl2*": "Si to 1 Si; Br to 1 Zr"}, "along_the_path": {"before": {"eV_against_the_top_on_the_structures_mesh": -0.2, "parting_Si2–Cl3_Å": 2.04, "bonded": "no bond to the slab"}, "top": {"eV_against_the_top_on_the_structures_mesh": 0.0, "parting_Si2–Cl3_Å": 2.08, "bonded": "Br to 1 Zr"}, "after": {"eV_against_the_top_on_the_structures_mesh": -0.87, "parting_Si2–Cl3_Å": 2.29, "bonded": "Cl to 1 Zr (×2); Si to 1 Si; Br to 1 Zr"}}, "at_the_top": {"bonds_to_the_slab_Å": {"Br5–Zr(s)": [3.09]}, "own_bonds_Å": {"Cl1–Si2": 2.05, "Si2–Cl3": 2.08, "Si2–Cl4": 2.06, "Si2–Br5": 2.31}, "bader_charge_e": -0.19, "bader_charges_e": {"Cl1": -0.73, "Si2": 2.58, "Cl3": -0.74, "Cl4": -0.71, "Br5": -0.6}, "work_function_eV": {"clean": 4.95, "with_it": 4.9}, "d_band_centre_of_the_bonded_atoms_when_clean_eV": 1.29, "largest_move_of_a_slab_atom_Å": 0.13, "wavenumbers_cm-1": "83i 21 28 38 59 63 111 119 140 163 194 282 457 516 552", "structure_Å": "Cl1 0.00 0.00 2.59; Si2 -1.68 -1.18 2.68; Cl3 -3.47 -0.19 2.31; Cl4 -1.86 -1.66 4.67; Br5 -1.38 -3.31 1.84; Zr(s) -0.85 -3.54 -1.20"}}, "notes": ["SiBrCl3* is taken as it lands from the gas, with no full bond from its Si to the slab. A form with one may be much lower, and may be the one in which it lands on another face.", "In RPBE the reactant lies above the free molecule at this structure, so that method's rates here mean little."], "run_times": ["a search for a fragment's poses with the learned potential PET-MAD (59 atoms): 334 s on 16 vCPUs (AMD EPYC).", "a search for a step's saddles with the learned potential PET-MAD, 2 runs (59 atoms): 758 to 1,071 s each on 16 vCPUs (AMD EPYC).", "rev-vdW-DF2 search for a saddle and its ends in our DFT code, with the learned potential PET-MAD choosing the steps, 2 runs (59 atoms): 741 to 796 s each on 16 vCPUs (Intel Xeon).", "rev-vdW-DF2 relaxation of a slab in our DFT code (54 atoms): 18 s on 16 vCPUs (AMD EPYC).", "rev-vdW-DF2 single point on a slab in our DFT code, with a search for lower electronic states, 3 runs (54 to 59 atoms): 10 to 330 s each on 16 vCPUs (AMD EPYC, Intel Xeon).", "r²SCAN+rVV10 single point on a slab in our DFT code, with a search for lower electronic states, 2 runs (54 to 59 atoms): 63 to 227 s each on 16 vCPUs (AMD EPYC, Intel Xeon).", "optB88-vdW single point on a slab in our DFT code, with a search for lower electronic states, 2 runs (54 to 59 atoms): 55 to 75 s each on 16 vCPUs (Intel Xeon).", "RPBE single point on a slab in our DFT code, with a search for lower electronic states, 2 runs (54 to 59 atoms): 42 to 50 s each on 16 vCPUs (Intel Xeon).", "searches for saddles and their ends with a learned potential, and not DFT (59 atoms): 15 s on one shared H100.", "rev-vdW-DF2 force constants of an adsorbate by finite differences in our DFT code (59 atoms): 184 s on 16 vCPUs (AMD EPYC)."]}